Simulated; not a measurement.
{"material": "amorphous Nb₀.₉Hf₀.₁O₂.₄₅ on monolayer MoS₂", "family": "amorphous insulators on monolayer channels", "design": {"channel": "MoS2", "host": "Nb", "guest": "Hf", "share": 0.1, "nitrogen": 0}, "what": "one periodic stack of amorphous Nb₀.₉Hf₀.₁O₂.₄₅ and monolayer MoS₂, with two interfaces", "formula": "Hf3Mo12Nb28H8O80S24", "method": "A stack is periodic, with one perfect trigonal prismatic sheet of 12 formula units between the two faces of a film of the insulator. The film was melted and quenched alone by the learned potential PET-MAD, with every mass set to 25 u, and four hydrogens on each face, which extra anions balance (two H₂O in an oxide). Restraints kept it within 21 Å, the anions apart, and each hydrogen on an anion near its face. That potential, with D3's dispersion, laid the sheet on the film and set the stack's height. Then r²SCAN+rVV10 relaxed its atoms for up to about eight steps at Γ, and r²SCAN at one other k-point lined up the sheet and the film's middle by the potentials at their atoms. The insulator's edges are medians over 6 cells of the glass alone, which PET-MAD quenched and r²SCAN relaxed. They are from PBE0 with 1/ε∞ of exact exchange, in one snapshot of PET-MAD's zero-point and 300 K vibrations. The sheet is cut from the 2H crystal, as r²SCAN+rVV10 relaxes that. Its edges are the free sheet's in HSE06, each moved as spin–orbit coupling moves r²SCAN's. The code is our DFT code, but for the crystal, the spin–orbit shifts and the glass's ε∞, which are VASP's.", "check_against_measurements": {"summary": "This method failed its check, against 20 barriers for holes by photoemission on MoS₂ and WS₂ of one or more layers. A change of insulator was 1.31 eV off (root mean square), where 0.5 was allowed and predicting no change gives 1.28. The values were 1.0 eV off, and the worst, one each of TiO₂ and ZnO, 2.5 eV. Three changes of channel on silica were 0.95 eV off, against 0.57. Six conduction edges by internal photoemission were from 0.4 eV too low to 1.4 eV too high. These figures are from before hydrogen was tethered to the anions in the melt. The channel's gap, which the barrier for electrons subtracts, is unchecked, as are the density, the permittivity and the bonds.", "properties": {}}, "caveats": ["The barriers rest on the dipoles of the film's faces, which the potential and the assumed amount of hydrogen set, and the standard errors leave that out. The potential feels no long-range field, and nothing keeps a film unpolarised. So a stack's barriers are for the film's middle, between faces whose own can differ by 2 eV. An insulator that is grown on a sheet may meet it quite differently, and its screening of the sheet's gap isn't included.", "A stack has a gap if r²SCAN gives it over 0.3 eV at its one k-point. The others are averaged in, and the mean is unsound if they are the majority.", "By our own rule, a cell is partly crystallised if its cations' strongest Bragg peak is over half a perfect crystal's. Glassy ones have 0.15 to 0.4 of it, and some lie between.", "The hybrid's gaps of these glasses can miss those of real films by about 2 eV either way. Silica's is 9.9 eV against a measured 8.9 (Afanas'ev and Stesmans, 2000).", "The quick quench leaves defects in some films, such as molecules of water, or silicon with under four anions."], "this_stack": {"electron_barrier_ev": 0.356, "hole_barrier_ev": 2.908, "r2scan_gap_at_one_k_point_ev": 1.626}, "mean_of_all_stacks": {"electron_barrier_ev": 0.423, "hole_barrier_ev": 2.842, "percent_with_a_gap": 100.0}, "partly_crystallised": false, "strongest_bragg_peak_of_the_cations": 0.244, "closest_pair_across_without_hydrogen": {"atoms": "S–O", "angstrom": 2.97}, "hydrogens_on_no_anion": 0, "oxygens_with_two_or_more_hydrogens": 2, "quench_ps": 14.4, "structure_from_learned_potential": {"lattice_angstrom": [[11.0, 0.0, 0.0], [-5.5, 9.526, 0.0], [0.0, 0.0, 25.388]], "sites_fractional": [["Mo", 0.169, 0.6826, 0.0636], ["S", 0.8351, 0.3492, 0.0024], ["S", 0.8355, 0.3525, 0.124], ["Mo", 0.3353, 0.0157, 0.0644], ["S", 0.0023, 0.6838, 0.0024], ["S", 0.0016, 0.6818, 0.1249], ["Mo", 0.1693, 0.182, 0.0648], ["S", 0.8353, 0.8489, 0.0033], ["S", 0.8344, 0.8476, 0.1258], ["Mo", 0.3355, 0.5155, 0.0637], ["S", 0.0005, 0.1813, 0.0047], ["S", 0.0012, 0.1831, 0.1256], ["Mo", 0.5016, 0.8483, 0.0639], ["S", 0.1689, 0.5156, 0.0025], ["S", 0.1701, 0.5174, 0.1249], ["Mo", 0.5015, 0.3488, 0.0641], ["S", 0.1687, 0.0157, 0.0035], ["S", 0.1687, 0.0151, 0.1259], ["Mo", 0.6682, 0.6818, 0.064], ["S", 0.3347, 0.348, 0.003], ["S", 0.336, 0.3501, 0.1256], ["Mo", 0.8334, 0.0135, 0.0649], ["S", 0.5021, 0.6822, 0.0026], ["S", 0.5017, 0.6821, 0.1251], ["Mo", 0.6681, 0.1823, 0.064], ["S", 0.336, 0.8501, 0.0028], ["S", 0.3354, 0.8488, 0.1252], ["Mo", 0.8349, 0.5167, 0.0631], ["S", 0.5011, 0.182, 0.0029], ["S", 0.502, 0.1829, 0.1256], ["Mo", 0.0018, 0.849, 0.0644], ["S", 0.6672, 0.5154, 0.0025], ["S", 0.6687, 0.5155, 0.1249], ["Mo", 0.0023, 0.351, 0.0641], ["S", 0.6687, 0.015, 0.0031], ["S", 0.6669, 0.015, 0.1256], ["O", 0.5554, 0.7597, 0.8517], ["O", 0.7739, 0.2261, 0.2237], ["O", 0.2154, 0.418, 0.4836], ["O", 0.6778, 0.1024, 0.5722], ["O", 0.2258, 0.6099, 0.2922], ["Nb", 0.9906, 0.3803, 0.438], ["Nb", 0.0532, 0.8832, 0.342], ["O", 0.2213, 0.2369, 0.6579], ["O", 0.7316, 0.4107, 0.7027], ["O", 0.3741, 0.2139, 0.5333], ["O", 0.8705, 0.7338, 0.331], ["O", 0.1217, 0.0741, 0.5087], ["Nb", 0.0801, 0.767, 0.459], ["O", 0.8938, 0.0649, 0.5709], ["O", 0.2106, 0.993, 0.6156], ["O", 0.3109, 0.6628, 0.5588], ["Nb", 0.8254, 0.3171, 0.6946], ["Nb", 0.6695, 0.6305, 0.3505], ["Nb", 0.6215, 0.3106, 0.4079], ["O", 0.4794, 0.8288, 0.4745], ["O", 0.0517, 0.9568, 0.7009], ["O", 0.3928, 0.8933, 0.3517], ["O", 0.6201, 0.6775, 0.6419], ["O", 0.7388, 0.9615, 0.2754], ["O", 0.9616, 0.1851, 0.6983], ["O", 0.6771, 0.1264, 0.6787], ["O", 0.1637, 0.7594, 0.6999], ["O", 0.2592, 0.9189, 0.4722], ["O", 0.4881, 0.5998, 0.4786], ["Nb", 0.4049, 0.404, 0.7582], ["O", 0.628, 0.1751, 0.3381], ["O", 0.1319, 0.1837, 0.8954], ["Hf", 0.3855, 0.3836, 0.4953], ["O", 0.372, 0.2016, 0.2899], ["O", 0.2888, 0.87, 0.7986], ["Nb", 0.5702, 0.7746, 0.778], ["O", 0.5114, 0.0347, 0.2577], ["Nb", 0.3262, 0.2803, 0.3479], ["O", 0.125, 0.0801, 0.359], ["O", 0.9267, 0.3404, 0.5118], ["Nb", 0.8953, 0.2424, 0.5727], ["O", 0.5645, 0.5887, 0.7559], ["O", 0.4872, 0.4021, 0.6802], ["O", 0.0796, 0.478, 0.3712], ["O", 0.2218, 0.369, 0.748], ["O", 0.3438, 0.6459, 0.3993], ["O", 0.5593, 0.3893, 0.457], ["Nb", 0.5216, 0.0317, 0.6337], ["O", 0.7317, 0.9867, 0.4818], ["O", 0.0041, 0.6603, 0.6062], ["Nb", 0.1429, 0.3628, 0.6727], ["O", 0.078, 0.3366, 0.6022], ["O", 0.7219, 0.5239, 0.5962], ["O", 0.0648, 0.8268, 0.5302], ["O", 0.4635, 0.8468, 0.6461], ["O", 0.786, 0.9409, 0.6663], ["Nb", 0.7205, 0.1265, 0.2814], ["O", 0.6926, 0.4608, 0.3601], ["O", 0.8201, 0.3503, 0.4192], ["O", 0.0319, 0.1016, 0.7892], ["Nb", 0.3466, 0.1691, 0.6712], ["Nb", 0.0861, 0.4007, 0.3007], ["O", 0.0092, 0.883, 0.4232], ["O", 0.5863, 0.1446, 0.4611], ["O", 0.2013, 0.3241, 0.3064], ["O", 0.8434, 0.3391, 0.6197], ["Nb", 0.2528, 0.024, 0.5417], ["Nb", 0.7769, 0.8854, 0.5989], ["Nb", 0.9274, 0.0109, 0.7262], ["O", 0.6937, 0.7547, 0.4085], ["O", 0.4178, 0.4863, 0.5693], ["O", 0.4205, 0.9848, 0.5568], ["Hf", 0.3073, 0.6244, 0.4812], ["Nb", 0.2543, 0.7025, 0.3556], ["Nb", 0.6511, 0.7886, 0.4776], ["O", 0.1081, 0.7492, 0.3789], ["O", 0.2747, 0.2635, 0.4263], ["Nb", 0.4237, 0.0613, 0.3136], ["O", 0.0343, 0.4062, 0.2308], ["O", 0.7715, 0.8728, 0.7652], ["O", 0.0404, 0.3457, 0.8349], ["O", 0.1176, 0.6063, 0.4621], ["O", 0.4332, 0.1832, 0.3807], ["O", 0.0252, 0.4362, 0.6993], ["O", 0.9076, 0.8231, 0.6069], ["O", 0.8589, 0.6766, 0.6944], ["Nb", 0.8797, 0.6672, 0.554], ["O", 0.3785, 0.683, 0.7541], ["Nb", 0.3486, 0.8425, 0.7406], ["O", 0.374, 0.2176, 0.7457], ["Nb", 0.429, 0.6387, 0.6037], ["O", 0.8129, 0.2545, 0.7767], ["O", 0.4903, 0.2017, 0.6264], ["Nb", 0.6719, 0.5451, 0.6644], ["O", 0.4633, 0.4612, 0.3569], ["Hf", 0.08, 0.1011, 0.4374], ["Nb", 0.1419, 0.2651, 0.8292], ["Nb", 0.5706, 0.0131, 0.5062], ["O", 0.9069, 0.2446, 0.3144], ["O", 0.3084, 0.5387, 0.661], ["O", 0.2075, 0.9253, 0.301], ["O", 0.8906, 0.6099, 0.4861], ["O", 0.9841, 0.9559, 0.2711], ["O", 0.6175, 0.6879, 0.2957], ["O", 0.3559, 0.3754, 0.8293], ["Nb", 0.0367, 0.7874, 0.6634], ["O", 0.5958, 0.8096, 0.5628], ["O", 0.3895, 0.0131, 0.6938], ["O", 0.777, 0.7638, 0.5219], ["O", 0.5578, 0.9341, 0.762], ["O", 0.9802, 0.2096, 0.4263], ["H", 0.9343, 0.3422, 0.2202], ["H", 0.056, 0.0491, 0.261], ["H", 0.8939, 0.9565, 0.2724], ["H", 0.677, 0.8595, 0.2815], ["H", 0.8969, 0.2886, 0.8008], ["H", 0.7374, 0.1624, 0.7867], ["H", 0.4749, 0.7472, 0.8712], ["H", 0.0829, 0.1788, 0.9276]]}, "structure_after_r2scan": {"lattice_angstrom": [[11.0, 0.0, 0.0], [-5.5, 9.526, 0.0], [0.0, 0.0, 25.388]], "sites_fractional": [["Mo", 0.1473, 0.7193, 0.0663], ["S", 0.8137, 0.3858, 0.0049], ["S", 0.8147, 0.3874, 0.1276], ["Mo", 0.3146, 0.0523, 0.0671], ["S", 0.9804, 0.7197, 0.005], ["S", 0.9805, 0.7187, 0.1282], ["Mo", 0.1478, 0.2189, 0.0668], ["S", 0.814, 0.8853, 0.0052], ["S", 0.8133, 0.8853, 0.1284], ["Mo", 0.3138, 0.552, 0.0663], ["S", 0.9801, 0.2183, 0.0055], ["S", 0.98, 0.2184, 0.1278], ["Mo", 0.4801, 0.8852, 0.0664], ["S", 0.1474, 0.5525, 0.0047], ["S", 0.148, 0.5535, 0.1275], ["Mo", 0.4805, 0.3855, 0.0668], ["S", 0.1478, 0.0515, 0.0058], ["S", 0.1477, 0.0526, 0.1285], ["Mo", 0.6471, 0.7188, 0.0666], ["S", 0.3141, 0.3851, 0.005], ["S", 0.3138, 0.386, 0.1283], ["Mo", 0.813, 0.0512, 0.0666], ["S", 0.4805, 0.7188, 0.0049], ["S", 0.4801, 0.7187, 0.1281], ["Mo", 0.6476, 0.2191, 0.0667], ["S", 0.314, 0.8862, 0.005], ["S", 0.3137, 0.8848, 0.1283], ["Mo", 0.8139, 0.5528, 0.0663], ["S", 0.4807, 0.2189, 0.0054], ["S", 0.4815, 0.2193, 0.1286], ["Mo", 0.9804, 0.8856, 0.067], ["S", 0.6465, 0.552, 0.0051], ["S", 0.6475, 0.5525, 0.1282], ["Mo", 0.9808, 0.3864, 0.0664], ["S", 0.6469, 0.0521, 0.0051], ["S", 0.646, 0.0509, 0.1278], ["O", 0.5456, 0.777, 0.8606], ["O", 0.7852, 0.2267, 0.2253], ["O", 0.2098, 0.3996, 0.4762], ["O", 0.6845, 0.097, 0.5714], ["O", 0.2426, 0.6025, 0.2924], ["Nb", 0.0038, 0.3648, 0.4373], ["Nb", 0.0621, 0.8729, 0.3365], ["O", 0.2384, 0.2109, 0.6717], ["O", 0.7271, 0.3817, 0.6992], ["O", 0.3816, 0.1938, 0.5302], ["O", 0.8775, 0.7218, 0.3311], ["O", 0.136, 0.0791, 0.5028], ["Nb", 0.0802, 0.7516, 0.4541], ["O", 0.8864, 0.0399, 0.5755], ["O", 0.1956, 0.9462, 0.6067], ["O", 0.3112, 0.6333, 0.5589], ["Nb", 0.8317, 0.2955, 0.6948], ["Nb", 0.6765, 0.6158, 0.3482], ["Nb", 0.6339, 0.2967, 0.4057], ["O", 0.481, 0.8134, 0.4765], ["O", 0.0292, 0.9164, 0.6993], ["O", 0.3997, 0.8816, 0.3533], ["O", 0.6237, 0.6471, 0.6343], ["O", 0.7593, 0.9558, 0.2696], ["O", 0.9648, 0.1669, 0.6988], ["O", 0.6863, 0.1151, 0.6761], ["O", 0.1775, 0.7566, 0.6926], ["O", 0.2643, 0.8975, 0.4726], ["O", 0.4849, 0.5786, 0.4805], ["Nb", 0.4309, 0.4306, 0.7728], ["O", 0.6424, 0.1626, 0.3387], ["O", 0.1142, 0.1735, 0.8959], ["Hf", 0.3852, 0.3575, 0.4905], ["O", 0.3839, 0.1841, 0.2854], ["O", 0.2782, 0.8578, 0.7935], ["Nb", 0.5776, 0.7942, 0.7878], ["O", 0.5275, 0.0176, 0.2591], ["Nb", 0.3359, 0.2653, 0.3411], ["O", 0.1337, 0.0707, 0.3521], ["O", 0.9436, 0.3175, 0.5116], ["Nb", 0.9106, 0.2248, 0.5744], ["O", 0.583, 0.6126, 0.7722], ["O", 0.5061, 0.4219, 0.6922], ["O", 0.0893, 0.4636, 0.3696], ["O", 0.2427, 0.3704, 0.7505], ["O", 0.3546, 0.6356, 0.3994], ["O", 0.5612, 0.3705, 0.4539], ["Nb", 0.5246, 0.0396, 0.6302], ["O", 0.7352, 0.9686, 0.4833], ["O", 0.0133, 0.6507, 0.5966], ["Nb", 0.1539, 0.3478, 0.6788], ["O", 0.09, 0.3049, 0.6064], ["O", 0.7304, 0.495, 0.5866], ["O", 0.0524, 0.8249, 0.5205], ["O", 0.4554, 0.8616, 0.6511], ["O", 0.7777, 0.9099, 0.6721], ["Nb", 0.7373, 0.1193, 0.2806], ["O", 0.7043, 0.4463, 0.359], ["O", 0.831, 0.3404, 0.4218], ["O", 0.0646, 0.0987, 0.7852], ["Nb", 0.3986, 0.2081, 0.69], ["Nb", 0.0988, 0.3916, 0.2983], ["O", 0.0217, 0.8778, 0.4175], ["O", 0.5929, 0.128, 0.4593], ["O", 0.2176, 0.3176, 0.3005], ["O", 0.8654, 0.329, 0.6205], ["Nb", 0.2508, 0.004, 0.5362], ["Nb", 0.7675, 0.8581, 0.6042], ["Nb", 0.9335, 0.9976, 0.73], ["O", 0.689, 0.7364, 0.4071], ["O", 0.4099, 0.4451, 0.5676], ["O", 0.4286, 0.981, 0.5562], ["Hf", 0.3087, 0.6081, 0.4811], ["Nb", 0.2621, 0.689, 0.3558], ["Nb", 0.6481, 0.7704, 0.476], ["O", 0.1124, 0.7357, 0.3763], ["O", 0.2833, 0.2518, 0.4197], ["Nb", 0.437, 0.047, 0.3133], ["O", 0.0406, 0.4076, 0.2315], ["O", 0.7803, 0.8955, 0.7758], ["O", 0.0334, 0.329, 0.8296], ["O", 0.124, 0.595, 0.4591], ["O", 0.4422, 0.1691, 0.3772], ["O", 0.0365, 0.4182, 0.7015], ["O", 0.9038, 0.8024, 0.6022], ["O", 0.8609, 0.6467, 0.683], ["Nb", 0.8814, 0.6523, 0.5486], ["O", 0.3989, 0.6951, 0.7536], ["Nb", 0.359, 0.8481, 0.7378], ["O", 0.426, 0.2545, 0.7654], ["Nb", 0.4325, 0.6019, 0.6002], ["O", 0.8041, 0.2321, 0.7755], ["O", 0.5053, 0.2154, 0.6303], ["Nb", 0.6902, 0.5188, 0.657], ["O", 0.4752, 0.4456, 0.3516], ["Hf", 0.0882, 0.0923, 0.4311], ["Nb", 0.1456, 0.2603, 0.8299], ["Nb", 0.5781, 0.0016, 0.5066], ["O", 0.9231, 0.233, 0.3129], ["O", 0.3155, 0.5224, 0.6594], ["O", 0.2188, 0.9101, 0.2985], ["O", 0.8965, 0.5983, 0.4794], ["O", 0.9898, 0.9281, 0.2642], ["O", 0.6297, 0.6744, 0.293], ["O", 0.3521, 0.3951, 0.8401], ["Nb", 0.0588, 0.7878, 0.6537], ["O", 0.5902, 0.7934, 0.5667], ["O", 0.4001, 0.0322, 0.6993], ["O", 0.7636, 0.7344, 0.5198], ["O", 0.5618, 0.9493, 0.7667], ["O", 0.9791, 0.1898, 0.4211], ["H", 0.9385, 0.3429, 0.2219], ["H", 0.061, 0.0045, 0.2434], ["H", 0.9034, 0.9373, 0.2643], ["H", 0.692, 0.8559, 0.275], ["H", 0.8853, 0.2662, 0.8011], ["H", 0.7248, 0.1392, 0.7838], ["H", 0.4653, 0.767, 0.8796], ["H", 0.0597, 0.1699, 0.9264]]}, "definitions": "The barrier for holes is the channel's valence edge less the insulator's, and that for electrons is the insulator's conduction edge less the channel's. By our own rule, the glass's valence edge passes over one filled level for every 20 anions, which in oxides usually puts it 0.2 to 0.7 eV under the highest, and with nitrogen can put it further. Its conduction edge passes over up to as many empty levels that are spread over fewer than ten atoms.", "run_times": ["r²SCAN and HSE06 on the channel in our DFT code, 2 runs (3 to 12 atoms): 8 to 30 s each on 16 vCPUs (AMD EPYC, Intel Xeon).", "melt, quench and vibrations of the glass with PET-MAD, 6 runs (100 atoms): 1,700 to 2,120 s each on 4 vCPUs (AMD EPYC).", "r²SCAN relaxation of the glass in our DFT code, 6 runs (100 atoms): 446 to 1,122 s each on 16 vCPUs (AMD EPYC, Intel Xeon).", "levels of the glass in our DFT code, once with HSE06 and twice with dielectric-dependent PBE0, 6 runs (100 atoms): 338 to 763 s each on 16 vCPUs (AMD EPYC, Intel Xeon).", "melt and quench of the film with PET-MAD, 16 runs (119 atoms): 1,902 to 2,332 s each on 4 vCPUs (AMD EPYC).", "relaxation of the sheet on the film with PET-MAD and D3, 16 runs (155 atoms): 272 to 881 s each on 4 vCPUs (AMD EPYC, Intel Xeon).", "r²SCAN+rVV10 relaxation of the stack in our DFT code, 16 runs (155 atoms): 71 to 237 s each on 16 vCPUs (AMD EPYC, Intel Xeon)."]}